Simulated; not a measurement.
{"formula": "Sc3Co2Ge3", "space_group": "Cmcm", "property": "vacancy", "of": {"defect": "Ge vacancy", "site": ["Ge", "8f", 0, 0.116, 0.0429], "charge": 0}, "method": {"name": "r²SCAN supercell, relaxed in a fixed cell", "program": "dft", "known_error": "In 25 pure metals the vacancy's energy was 0.3 eV from the measured one on average and up to 1.1 eV off; no alloy or metallic compound was checked, and of magnetic compounds only two oxides, whose O vacancies were 0.3 and 0.9 eV too high."}, "notes": ["It is in an antiferromagnetic supercell of 96 atoms that repeats every 10.0 Å.", "In the compound the chemical potential of Ge is at most its element's, and wherever it is lower, the vacancy costs less by as much.", "An element's sites are numbered in the order in which the structure lists them.", "The remaining notes are on the crystal's structure and ground state.", "r²SCAN puts the magnetic metals Cr, Fe and Co too low in energy beside many of their compounds, so one that has been made can seem unstable, most of all where that element is among its competing phases.", "r²SCAN can give a metal moments that are too large, or that the real one lacks, and can choose the wrong order."], "values": {"formation_energy_with_its_atom_put_in_its_element_eV": 2.83, "the_same_with_no_atom_moved_eV": 3.22, "element_as": "Ge (space group Fd-3m)", "change_of_net_moment_muB": 1.4}, "structure": {"cell": {"a": 4.029, "b": 9.962, "c": 13.129}, "sites": [["Sc", "4c", 0, 0.1429, 0.25], ["Sc", "8f", 0, 0.4179, 0.1108], ["Co", "8f", 0, 0.2873, 0.5874], ["Ge", "4c", 0, 0.8413, 0.25], ["Ge", "8f", 0, 0.116, 0.0429]], "relaxed_in": "r²SCAN", "starting_structure": "a measured one from the Crystallography Open Database"}, "ground_state": {"method": "r²SCAN", "program": "dft", "energy_above_hull_meV_per_atom": 12, "magnetic_order": "antiferromagnetic"}, "notes_on_the_results": {"notes": ["Of the sites that DFT relaxed, the cheapest is Ge2.", "Relaxing moves the nearest atoms: 3 Co by between 0.04 Å inwards and 0.35 Å outwards; 1 Ge by 0.12 Å inwards; 1 Sc by 0.24 Å inwards.", "A learned potential (PET-OMat) finds the crystal itself ready to distort, which may be its own error, so DFT started from the undistorted crystal. Other minima weren't looked for, and one may be lower. Also relaxed: Ge1, 1.02 eV higher (its largest move is Sc's 0.26 Å and its shortest new contact is Sc–Sc at 3.53 Å). That comparison is only on the relaxation's coarser k-points."]}, "run_times": {"this_property": ["The learned potential PET-OMat, relaxations of a supercell with a vacancy (95 atoms, 2 defect positions): 92 s on 16 vCPUs (AMD EPYC).", "r²SCAN relaxation in a fixed cell, 3 runs (12 k-points, spin-polarised): from 5.1 min (96 atoms, 5 steps) to 8.5 min (95 atoms, 6 steps) on 16 vCPUs (Intel Xeon), summing to 21 min.", "r²SCAN single point, 4 runs (spin-polarised): from 26 s (32 atoms, 36 k-points) to 29 min (95 atoms, 96 k-points) on 16 vCPUs, summing to 35 min.", "Together these used 15 vCPU-hours.", "Its runs, timed or not, include those on the perfect crystal, but not any shared ones behind its element's energy."]}}